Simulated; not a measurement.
{"film": "amorphous InGaZnO₄", "defect": "one H in an oxygen vacancy", "method": "Plane-wave PAW DFT in VASP 6.6.1, with the potentials In_d, Ga_d_GW, Zn, O and H, at 450 eV, in a periodic amorphous cell of about 72 metal atoms, made self-consistent at the one k-point (¼, ¼, ¼). Each run begins with a rough one in PBEsol, which in a charged cell gives a BRMIX warning, as it starts from neutral atoms. Every run is a single point at a structure that r²SCAN relaxed in our DFT code, in a cell that a learned potential had quenched. A defect's structure is a minimum from a search about one site. It needn't be the lowest there, nor its charge the stable one. The cell has one defect for about 100 O, and a uniform background cancels any charge. Its O are matched to the perfect film's by the least movement, which also names any vacant site, and a distance from the defect is from the nearest of that site and its H. r²SCAN and LAK are meta-GGAs, and HSE06 is a screened hybrid. A hyperfine coupling, as ESR or ENDOR sees it, is between the cell's one unpaired electron and a nucleus, with the atoms at rest, scalar relativity and no spin–orbit coupling. It has an isotropic (Fermi contact) part and a dipolar one, and its principal values include both. The core's polarisation is included for O, and left out for the metals. The nuclear g-factors are 5.586 for ¹H, −0.758 for ¹⁷O, 1.231 for ¹¹⁵In, 1.344 for ⁶⁹Ga and 0.350 for ⁶⁷Zn, from PySCF's table. An atom's spin is that within its own sphere, so the atoms' spins add up to less than one, and H's small sphere holds only about 37% of a neutral H atom's. The spread is the share of the atoms over which the spin lies, by the participation ratio of their spins' sizes. The pattern's standard deviation is that in field of all the ESR lines together, resolved splittings included, from the couplings of all the cell's In, Ga and H, taken as those isotopes, over all directions, at a g of 2 and in a much greater field. It isn't one line's width, and where one nucleus gives most of it, ESR may see separate lines. In, Ga and Zn count as bonded to O within 2.65, 2.35 and 2.5 Å, and to H within 2.45, 2.2 and 2.25, and H to O within 1.3.", "film's_making": "The film is modelled by 8 cubic, periodic and stoichiometric cells of 168 atoms, with no surface and no hydrogen of their own. A learned potential cooled each from a melt, at 10 K/ps from 1,900 to 700 K, at no pressure. r²SCAN relaxed the cells to zero pressure, though a cube keeps a shear stress of about 1 GPa, and aged them: it put a vacancy (neutral, and +2) or a proton at each O, or a hydride beside each metal atom, relaxed, undid that and relaxed again, and kept any form that was over 0.04 eV lower with no O–O or metal–metal bond. A wider search can still find lower ones. A sputtered or ALD film isn't made so, and its structure may differ.", "known_errors": "Such a form is almost never the stable one, and many sites have none. Of about 2,100, 99% lay over the mean of the two neighbouring charges in HSE06, and a neutral H atom by 1.7 to 3.2 eV. In eight small radicals in r²SCAN, each element's largest principal values were on average within 3% of those of PySCF with all electrons. In another, whose spin lies in a p orbital of O, r²SCAN's isotropic part there was 50% too large, and HSE06's 4%. At a Zn with spin in its d shell, the core's term that is left out can exceed the isotropic coupling. In six defects' cells in r²SCAN, four k-points moved the largest isotropic coupling by at most 3%, though in three the gap closed, so a larger cell, which wasn't tried, might not hold the electron so. LAK's and HSE06's values are at r²SCAN's structure, and would differ at their own. No second code has repeated a film.", "lab_check": "Against the largest principal values at ten nuclei, of interstitial Zn in ZnSe, H in CaF₂, muonium in MgO and the radicals ZnH, GaO and InO, HSE06's median miss was 5%, with eight within 30%, which passes our bars of 15% and three quarters. r²SCAN's was 5%, and LAK's 6%. But the only Ga and In among them, in GaO and InO, were 46 and 68% too small in HSE06, 30 and 44% in r²SCAN, and 10 and 12% in LAK. We found no measured coupling of a vacancy, or in a film.", "series": "Hyperfine couplings: single H atoms in oxygen vacancies in amorphous InGaZnO₄", "cell": {"name": "cell 8, site 160", "atoms_with_no_defect": "In24 Ga24 Zn24 O96", "side_Å": 12.92, "film's_density_g/cm³": 5.84}, "charge": "0", "hydrogen_is": "H on metal", "metals_about_the_vacant_site_in_the_perfect_film": "InZn3", "atoms_within_4_Å_of_the_defect_or_described_below,_by_their_numbers_in_this_cell,_xyz_in_Å": "the vacant site: 0.22 0.28 0.18; H 167: 0.00 0.00 0.00; Zn 50: -1.43 0.30 0.75; Zn 58: 0.22 0.65 -1.69; In 9: 0.38 -2.26 1.12; Zn 53: 0.78 2.83 0.06; O 103: -0.61 2.42 -1.14; O 77: -1.74 -1.85 0.86; O 141: 1.29 -2.29 -0.86; O 164: 2.06 0.23 -2.10; O 105: 1.80 2.22 1.76; O 92: -1.52 1.25 2.43; O 107: 0.41 -1.05 2.99; O 159: -3.11 0.74 0.06; Ga 42: 2.77 -1.21 -1.17; O 135: -0.93 0.43 -3.24; O 130: -1.18 -2.14 -2.39; Zn 60: -2.44 -2.22 -0.95; O 82: 3.71 -0.09 -0.01; Ga 47: -0.51 0.38 3.68; O 149: 2.44 3.09 -0.98; Ga 45: 0.56 -2.85 -2.49; Zn 54: 2.51 1.18 3.32; Zn 61: -0.04 -4.98 1.74; In 3: -1.35 5.29 1.58; In 2: -1.59 -2.41 5.69; O 165: 2.17 -2.86 1.90", "about_this_form": ["A wider search in r²SCAN has since found a lower form at this site and charge."], "electrons": "one more than O²⁻, OH⁻, H⁻ and H₂ need", "spin's_spread": {"r²SCAN": 0.041, "LAK": 0.04, "HSE06": 0.037}, "atom_with_the_most_spin_in_its_sphere": {"r²SCAN": "Zn 61", "LAK": "Zn 61", "HSE06": "Zn 61"}, "nuclei,_which_are_any_H_and_the_atoms_with_the_most_spin_or_contact_density": [{"nucleus": "¹H of atom 167", "neighbours_(and_how_many_O_each_metal_has)": "Zn at 1.65 Å (3 O), Zn at 1.82 Å (3 O); nearest O at 2.68 and 2.74 Å", "spin_in_s,_p_and_d": {"r²SCAN": "0.001 0.000 0.000", "LAK": "0.001 0.000 0.000", "HSE06": "0.001 0.000 0.000"}, "isotropic_coupling_MHz": {"r²SCAN": 5.0, "LAK": 3.4, "HSE06": 3.6}, "principal_values_MHz": {"r²SCAN": [3.9, 4.3, 6.9], "LAK": [2.3, 2.6, 5.3], "HSE06": [2.5, 2.8, 5.6]}}, {"nucleus": "⁶⁷Zn of atom 61", "neighbours": "O at 1.94, 1.98 and 2.08 Å; nearest metal In at 2.83 Å", "from_the_defect_Å": 5.28, "in_the_perfect_film": "O at 1.93, 1.99, 2.03 and 2.05 Å; nearest metal Ga at 2.82 Å", "moved_from_there_Å": 0.12, "spin_in_s,_p_and_d": {"r²SCAN": "0.085 0.065 0.003", "LAK": "0.092 0.071 0.000", "HSE06": "0.088 0.065 0.003"}, "isotropic_coupling_MHz": {"r²SCAN": 391, "LAK": 403, "HSE06": 389}, "principal_values_MHz": {"r²SCAN": [379, 382, 413], "LAK": [390, 393, 427], "HSE06": [376, 379, 411]}}, {"nucleus": "¹⁷O of atom 165", "neighbours_(and_how_many_O_each_metal_has)": "Ga at 1.89 Å (5 O), In at 2.04 Å (4 O), In at 2.25 Å (6 O)", "from_the_defect_Å": 4.06, "in_the_perfect_film": "Ga at 1.92 Å (4 O), Zn at 1.93 Å (4 O), In at 2.10 Å (6 O)", "moved_from_there_Å": 1.15, "spin_in_s,_p_and_d": {"r²SCAN": "0.006 0.124 0.000", "LAK": "0.006 0.123 0.000", "HSE06": "0.007 0.124 0.000"}, "isotropic_coupling_MHz": {"r²SCAN": -50.5, "LAK": -54.9, "HSE06": -49.5}, "principal_values_MHz": {"r²SCAN": [-26.2, -26.8, -98.5], "LAK": [-32.4, -33.6, -98.9], "HSE06": [-25.0, -25.3, -98.1]}}, {"nucleus": "¹¹⁵In of atom 9", "neighbours": "O at 2.04, 2.18, 2.18 and 2.22 Å; nearest metal Zn at 2.83 Å", "from_the_defect_Å": 2.55, "in_the_perfect_film": "O at 2.09, 2.10, 2.22, 2.22, 2.24 and 2.51 Å; nearest metal Ga at 2.96 Å", "moved_from_there_Å": 0.89, "spin_in_s,_p_and_d": {"r²SCAN": "0.044 0.049 0.019", "LAK": "0.043 0.054 0.017", "HSE06": "0.056 0.051 0.020"}, "isotropic_coupling_MHz": {"r²SCAN": 1341, "LAK": 1227, "HSE06": 1537}, "principal_values_MHz": {"r²SCAN": [1277, 1285, 1461], "LAK": [1160, 1164, 1357], "HSE06": [1468, 1472, 1671]}}, {"nucleus": "¹⁷O of atom 77", "neighbours_(and_how_many_O_each_metal_has)": "Ga at 1.87 Å (4 O), Zn at 1.97 Å (4 O), Zn at 2.18 Å (3 O), In at 2.18 Å (4 O)", "from_the_defect_Å": 2.68, "in_the_perfect_film": "Ga at 1.84 Å (4 O), Zn at 1.95 Å (4 O), Zn at 2.13 Å (4 O), In at 2.51 Å (6 O)", "moved_from_there_Å": 0.13, "spin_in_s,_p_and_d": {"r²SCAN": "0.007 0.058 0.000", "LAK": "0.007 0.061 0.000", "HSE06": "0.008 0.057 0.000"}, "isotropic_coupling_MHz": {"r²SCAN": -67.5, "LAK": -66.1, "HSE06": -72.9}, "principal_values_MHz": {"r²SCAN": [-56.0, -56.1, -90.3], "LAK": [-54.9, -55.2, -88.2], "HSE06": [-61.1, -61.2, -96.2]}}, {"nucleus": "¹¹⁵In of atom 3", "neighbours": "O at 2.07, 2.08, 2.10, 2.14 and 2.26 Å; nearest metal Zn at 2.96 Å", "from_the_defect_Å": 5.43, "in_the_perfect_film": "O at 2.08, 2.09, 2.10, 2.14 and 2.30 Å; nearest metal Zn at 3.00 Å", "moved_from_there_Å": 0.05, "spin_in_s,_p_and_d": {"r²SCAN": "0.004 0.001 0.001", "LAK": "0.003 0.001 0.001", "HSE06": "0.004 0.001 0.000"}, "isotropic_coupling_MHz": {"r²SCAN": 122, "LAK": 99, "HSE06": 100}, "principal_values_MHz": {"r²SCAN": [120, 121, 125], "LAK": [97, 97, 102], "HSE06": [99, 99, 103]}}, {"nucleus": "¹¹⁵In of atom 2", "neighbours": "O at 2.08, 2.19, 2.21, 2.22, 2.30 and 2.33 Å; nearest metal Ga at 2.96 Å", "from_the_defect_Å": 6.39, "in_the_perfect_film": "O at 2.06, 2.17, 2.21, 2.21, 2.31 and 2.33 Å; nearest metal Ga at 2.95 Å", "moved_from_there_Å": 0.06, "spin_in_s,_p_and_d": {"r²SCAN": "0.001 0.000 0.000", "LAK": "0.001 0.000 0.000", "HSE06": "0.001 0.000 0.000"}, "isotropic_coupling_MHz": {"r²SCAN": 28.8, "LAK": 20.8, "HSE06": 24.3}, "principal_values_MHz": {"r²SCAN": [28.3, 28.3, 29.7], "LAK": [20.3, 20.3, 21.7], "HSE06": [23.8, 23.8, 25.2]}}], "ESR_pattern's_standard_deviation_mT": {"whole": {"r²SCAN": 138.6, "LAK": 126.7, "HSE06": 158.4}, "without_the_nucleus_that_adds_most": {"r²SCAN": 14.0, "LAK": 11.0, "HSE06": 11.3}}, "run_times": ["r²SCAN single point with spin, and hyperfine couplings, in VASP (168 atoms): 2,993 s on 16 vCPUs (AMD EPYC).", "LAK single point with spin, and hyperfine couplings, in VASP (168 atoms): 1,399 s on 16 vCPUs (Intel Xeon).", "HSE06 single point with spin, and hyperfine couplings, in VASP (168 atoms): 2,829 s on 32 vCPUs (AMD EPYC)."]}